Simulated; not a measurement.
{"formula": "Ca4RhAu", "space_group": "P4/mmm", "property": "orbital make-up of the electronic states", "method": {"name": "r²SCAN, with Löwdin's projections of the states", "program": "our DFT code", "known_error": "In our tests on 61 crystals, our DFT code and VASP agreed within 0.05 eV on a centre and 1 point on a share nine times in ten, but another choice of orbitals often changes a share by 10 to 60% of itself, and typically moves a centre by 0.1 eV, or by 0.3 for an early metal's d and 0.7 for a metal's p."}, "notes": ["Our DFT code projects the states on free atoms' orbitals, made orthogonal by Löwdin's method, and our own script averages over energy, so counts and shares are approximate.", "A shell's centre is the mean energy of the middle 80% of its filled states, over all its element's atoms, and its marks are the means around their 10% and 90% points. Its count includes its share of the bonds, so a formally empty shell has one too.", "Energies are from the Fermi level, and states are counted down to −12 eV. A shell may have gaps between its marks, so its centre is a mean and needn't be a level. Weight in a distant band can pull a mark far out, and the centre too.", "Densities of states are of both spins, and are converged to about 5%, except beside narrow peaks and in dips. Those at the Fermi level are averaged over about 0.1 eV, so beside a steep edge they take in its tail.", "The empty d shell of Ca is projected on for the shares, and not for the counts.", "The d shell of Ca is wide enough to take in part of the neighbours' states, so its weight at the Fermi level can be too high.", "These states are calculated without spin–orbit coupling, which would split Au 5d."], "caution": "Some of these results are doubtful; see the notes after them.", "structure": {"cell": {"a": 4.943, "c": 7.069}, "sites": [["Ca", "4i", 0, 0.5, 0.2369], ["Rh", "1a", 0, 0, 0], ["Au", "1d", 0.5, 0.5, 0.5]], "relaxed_in": "r²SCAN", "starting_structure": "a calculated one from the Alexandria database"}, "values": {"filled_shells": {"Rh 4d": {"electrons_per_atom": 9.1, "centre_eV": -1.68, "lower_mark_eV": -1.9, "upper_mark_eV": -1.4}, "Au 5d": {"electrons_per_atom": 9.9, "centre_eV": -4.98, "lower_mark_eV": -5.1, "upper_mark_eV": -4.9}}, "states_at_the_fermi_level_per_eV_per_atom": 0.33, "mean_states_per_eV_per_atom_in_ranges_from_the_fermi_level": {"−1.5 to 0 eV": 0.46, "−0.3 to 0 eV": 0.24, "0 to 0.3 eV": 0.4, "0 to 1.5 eV": 0.79}, "shares_at_the_fermi_level_percent": {"Ca 3d": 47, "Rh 4d": 7, "Au 5d": 1, "the rest": 46}, "states_at_the_fermi_level_per_eV_per_atom_of_its_element": {"Ca 3d": 0.23, "Rh 4d": 0.13, "Au 5d": 0.013}}, "ground_state": {"method": "r²SCAN", "program": "our DFT code", "energy_above_hull_meV_per_atom": 67, "magnetic_order": "none"}, "notes_on_the_results": {"notes": ["Within 1.5 eV of the Fermi level the density of states, per eV and atom and averaged over about 0.1 eV, is highest (1.90) at the lower end of that range. Within 1.5 eV of the Fermi level it is lowest (0.18) at −1.30 eV.", "The rest of the states lies in shells that aren't named, such as most elements' outer s, or in no orbital, as between the atoms. At the Fermi level it is so large that the named shells are a poor description. Most metals' empty p shells aren't projected on, so their neighbours' counts and shares take in part of that weight.", "The remaining notes are on the crystal's structure and ground state.", "The crystal lies 67 meV per atom above another structure of this formula, one from Alexandria in space group C2/c."]}, "run_times": {"this_property": ["Our DFT code, r²SCAN single point with density of states, 2 runs (6 atoms, 245 k-points, 1,690-point k-mesh for the density of states): 47 to 58 s each on 4 vCPUs (Intel Xeon).", "Of these, the runs added for the analysis of the shells (methods run: r²SCAN) used 3.9 vCPU-minutes.", "Of these, the runs added for the analysis of the Fermi level (methods run: r²SCAN) used 3.1 vCPU-minutes.", "A calculation may also rest on runs that weren't added for it."]}}